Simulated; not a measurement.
{"material": "amorphous La₄₀Sr₃₅Zr₁₇Hf₈ oxide", "nominal_atomic_percent": {"Hf": 3.27, "La": 16.33, "O": 59.18, "Sr": 14.29, "Zr": 6.94}, "how_its_cells_were_made": "The learned potential PET-MAD-S 1.6 cooled 6 melts of about 98 atoms (starting temperature 3900 to 4500 K) at 85 to 99 K/ps, with its pressure corrected to DFT's, to 45% of their starting temperature, and then to 300 K in a few ps. VASP, in r²SCAN+rVV10 without spin, then relaxed each glass's atoms and volume at 0 K. Springs kept the hot anions from pairing. So fast a quench leaves more disorder than a real glass has, and the composition may really crystallise or unmix.", "cell": "Number 6 of 6. One cell's values scatter about the glass's.", "atoms_in_the_cell": {"Hf": 3, "La": 16, "O": 58, "Sr": 14, "Zr": 7}, "structure": {"method": "A learned potential's quench, last relaxed in r²SCAN+rVV10 by our DFT code.", "cubic_cell_side_angstrom": 11.759, "positions_angstrom": {"Hf": [[1.99, 9.52, 8.15], [7.5, 7.07, 10.4], [6.01, 0.61, 3.63]], "La": [[7.49, 5.22, 7.27], [0.1, 2.5, 2.38], [7.49, 9.16, 1.73], [7.79, 2.0, 8.64], [4.93, 9.65, 10.83], [2.57, 11.46, 1.66], [2.69, 0.83, 4.92], [10.5, 7.73, 8.66], [4.35, 4.15, 9.64], [10.07, 6.02, 1.37], [1.76, 5.48, 3.78], [8.38, 2.79, 3.53], [4.67, 3.5, 5.88], [6.86, 5.85, 3.59], [0.53, 1.19, 10.67], [4.25, 3.22, 2.11]], "O": [[1.87, 3.17, 9.81], [0.58, 3.64, 6.33], [2.1, 2.21, 1.17], [6.4, 8.4, 9.32], [11.11, 2.76, 11.66], [9.27, 9.09, 7.41], [8.98, 8.39, 10.85], [10.22, 11.49, 10.27], [6.41, 10.45, 3.44], [0.21, 4.89, 2.18], [9.27, 3.56, 7.36], [10.43, 3.38, 4.48], [6.18, 0.46, 9.55], [3.49, 8.51, 0.52], [11.63, 6.23, 5.04], [0.28, 1.36, 8.17], [6.7, 1.48, 1.82], [3.14, 4.5, 7.59], [5.23, 2.92, 11.52], [0.49, 8.7, 6.78], [5.8, 5.08, 1.38], [5.77, 5.9, 5.84], [8.66, 5.51, 11.35], [11.61, 6.32, 11.16], [2.81, 7.76, 8.4], [8.72, 0.3, 7.59], [7.03, 10.88, 0.0], [3.12, 1.78, 7.08], [0.54, 9.41, 9.54], [3.41, 10.4, 9.21], [2.59, 7.61, 4.96], [6.05, 3.35, 7.81], [7.83, 2.41, 11.02], [0.69, 0.6, 3.72], [6.42, 5.22, 10.15], [2.89, 3.43, 4.16], [11.22, 5.7, 7.84], [8.68, 7.38, 2.8], [9.55, 10.27, 1.84], [5.5, 7.49, 2.75], [3.58, 5.84, 11.05], [2.77, 10.34, 3.78], [0.33, 11.52, 0.98], [0.04, 9.2, 3.56], [5.64, 9.7, 6.48], [2.28, 10.62, 6.44], [9.96, 1.19, 2.67], [8.38, 4.37, 1.85], [10.21, 10.94, 5.06], [6.23, 7.72, 0.15], [7.68, 1.01, 4.68], [5.03, 0.95, 5.37], [3.14, 5.52, 1.97], [8.8, 5.71, 5.41], [4.3, 11.72, 0.09], [8.61, 6.42, 8.8], [6.02, 3.54, 3.9], [4.09, 0.97, 2.91]], "Sr": [[10.45, 1.55, 6.03], [10.85, 10.95, 7.87], [5.08, 7.72, 7.48], [9.16, 0.74, 0.5], [1.92, 7.53, 10.72], [4.69, 11.68, 7.59], [4.69, 9.01, 4.37], [10.02, 8.02, 4.94], [7.84, 10.62, 5.85], [8.02, 10.34, 9.44], [10.34, 4.51, 9.82], [1.55, 4.49, 0.12], [10.93, 9.66, 11.67], [1.62, 6.28, 6.94]], "Zr": [[10.84, 11.1, 3.19], [1.48, 9.24, 4.95], [1.67, 2.87, 7.81], [7.16, 4.18, 0.12], [5.98, 0.97, 11.58], [10.59, 4.77, 5.98], [4.53, 6.74, 1.05]]}}, "density": {"method": "The volume that VASP's r²SCAN+rVV10 gave after the learned potential's quench.", "known_error": "It was 4% from the measured density (root mean square) in 45 oxide glasses and dense films.", "g_per_cm3": 5.67}, "thermal_conductivity": {"method": "Calculated by the harmonic theory of Allen and Feldman, in r²SCAN+rVV10 without spin, by our plane-wave PAW DFT code. That relaxed the cell's atoms again at its volume, to 0.003 eV/Å, and found its force constants by perturbation theory, at 500 eV and Γ. They were interpolated to 4×4×4 wavevectors, with the long-ranged forces of the Born charges. A mode's diffusivity sums its couplings to the others by the heat flux, and we gave that sum's delta function a Gaussian's standard deviation of 0.84 meV, which is four spacings of the lower half of the modes. The modes have Bose–Einstein statistics, and the structure is frozen at every temperature. Anharmonicity, the long free paths of sound waves, any electrons' heat and a film's interfaces are left out.", "known_error": "It usually reads low, and it failed its check on films. For about 55 bulk oxide glasses at room temperature, it gave a median 0.8 of the measured value, and 0.65 to 1.1 for eight in ten. About a quarter of those were measured as diffusivities, which we multiplied by our own heat capacities. For 19 oxide and nitride films the median was 0.8 too, but that range was 0.5 to 1.6, and it predicted the changes between one laboratory's films no better than assuming none. In–Zn and In–Ga–Zn oxides read 0.45 to 0.75, and no oxide of Hf or Zr could be checked. Other temperatures are nearly unchecked, and the cold values can be much lower still, as Si₃N₄'s was at 100 K.", "cautions": ["Some of these results are doubtful; see the notes after them."], "at_300_k_w_per_m_k": 0.698, "along_x_y_and_z_at_300_k_w_per_m_k": [0.722, 0.681, 0.693], "by_temperature_w_per_m_k": {"100 K": 0.418, "150 K": 0.539, "200 K": 0.616, "250 K": 0.666, "300 K": 0.698, "400 K": 0.737, "500 K": 0.756, "600 K": 0.768}, "notes_on_the_results": {"cautions": ["In this cell, the Bragg reflections are near or over our limit for a glass, so there may be some crystalline order.", "In this cell, some interpolated modes away from Γ are imaginary, and are left out."]}}, "dielectric_response": {"method": "Perturbation theory in r²SCAN+rVV10 by our DFT code, on a shifted 2×2×2 mesh, with the ions' part from the harmonic modes at Γ. One soft mode can dominate that part in a cell.", "known_error": "These weren't themselves checked against measurements. In 356 oxide cells both constants were a median 2% above those of a method in VASP, whose static constant erred by about 25% against measured oxides. That one was 1.6 to 1.8 times too high for five of nine films with much La or Zr, and only 0.4 to 0.6 of the four highest measured constants, those of Nb₂O₅, SrTa₂O₆, LaLuO₃ and a bismuth borate.", "electronic_dielectric_constant": 3.94, "static_dielectric_constant": 21.1, "mean_born_charges_e": {"Hf": 4.47, "La": 4.0, "O": -2.51, "Sr": 2.47, "Zr": 4.78}}, "run_times": ["r²SCAN+rVV10 relaxation, perturbation theory with a field and Allen–Feldman sums in our DFT code (98 atoms): 718 s on 16 vCPUs (AMD EPYC)."]}